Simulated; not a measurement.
{"formula": "K2(H3PO4)(SeO4)", "space_group": "Pc", "property": "refractive index and optical absorption", "method": {"name": "r²SCAN by independent particles, moved to HSE06's gap, without excitons, local fields, phonons or spin–orbit coupling", "program": "dft", "known_error": "In our tests on 54 crystals with direct gaps over 1.2 eV, it missed the refractive index measured below the gap by 3% on average, while Abbe numbers were about a quarter too high, and absorption near the edge was often only half the measured."}, "notes": ["The onsets share the error of HSE06's gap. In our tests on 19 crystals other than halides to which it gave over 6 eV, HSE06 missed the measured gap, mostly an edge of absorption, by 0.65 eV on average, and was usually too narrow.", "The remaining notes are on the crystal's structure and ground state.", "The gap in r²SCAN is typically 20 to 30% too narrow, by our tests."], "values": {"refractive_index_at_long_wavelengths": 1.55, "electronic_permittivity": 2.4, "refractive_index_at_589_nm": 1.56, "refractive_index_at_589_nm_by_polarisation": {"at 18° from c": 1.54, "at 56° from a": 1.56, "along b": 1.58}, "birefringence_at_long_wavelengths": 0.042, "birefringence_at_589_nm": 0.043, "abbe_number": 69, "onset_of_direct_absorption_at_1_per_μm_eV": 6.93, "onset_above_band_gap_eV": 0.53, "onset_of_direct_absorption_at_10_per_μm_eV": 7.58, "direct_absorption_at_589_nm_per_μm": 0, "efficiency_of_an_ideal_solar_cell_0.5_μm_thick_by_direct_absorption_percent": 0.0}, "structure": {"cell": {"a": 7.17, "b": 7.513, "c": 9.442, "beta": 128.23}, "sites": [["K", "2a", 0, 0.0462, 0], ["K", "2a", 0.2054, 0.4441, 0.4131], ["H", "2a", 0.4757, 0.2536, 0.8098], ["H", "2a", 0.5701, 0.2368, 0.1742], ["H", "2a", 0.7108, 0.1789, 0.6029], ["P", "2a", 0.4493, 0.0386, 0.9581], ["Se", "2a", 0.7426, 0.4554, 0.4493], ["O", "2a", 0.2517, 0.0908, 0.377], ["O", "2a", 0.4214, 0.2006, 0.0481], ["O", "2a", 0.4572, 0.1189, 0.8078], ["O", "2a", 0.4788, 0.456, 0.7952], ["O", "2a", 0.7008, 0.0415, 0.6066], ["O", "2a", 0.7439, 0.3733, 0.613], ["O", "2a", 0.7879, 0.2885, 0.359], ["O", "2a", 0.9542, 0.3981, 0.0343]], "relaxed_in": "r²SCAN", "starting_structure": "a calculated one from the Materials Project"}, "ground_state": {"method": "r²SCAN", "program": "dft", "energy_above_hull_meV_per_atom": 0, "magnetic_order": "none"}, "notes_on_the_results": {"notes": ["Every transition is moved up by 1.29 eV, which makes the least direct gap 6.51 eV, as in HSE06. The band gap in HSE06 is 6.41 eV, and without phonons nothing is absorbed between the two.", "The transition across r²SCAN's least direct gap, at Γ, is weak: its Kane energy 2|p|²/m is 0.15 eV, as a mean over polarisations. That is summed over the 2 transitions within about 0.03 eV of the lowest. The first transition at that point whose mean Kane energy is 1 eV or more lies 0.74 eV higher.", "Direct absorption that is under 1 per μm, but can still matter in a thick piece, begins at the least direct gap of 6.51 eV.", "Some polarisation reaches 1 per μm at 6.73 eV, and at 7.09 eV all of them do, a spread of 0.36 eV. The first polarisation lies at 57° from a and the last along b, 90° apart.", "Up to 14 eV, the mean ε₂, smoothed by 0.1 eV, has peaks of 1.4 at 8.5 eV, 2.4 at 10.0 eV and 2.8 at 12.0 eV."]}, "run_times": {"this_property": ["HSE06 single point with band energies (30 atoms, 16 k-points, bands at 4 k-points): 58 s on 16 vCPUs (Intel Xeon).", "r²SCAN single point with independent-particle optics (30 atoms, 40 k-points, 177 bands, k·p interpolation between the k-points): 3.5 min on 4 vCPUs (Intel Xeon).", "r²SCAN single point with independent-particle optics (30 atoms, 40 k-points, 1 k-point for the optics, 56 empty bands): 88 s on 4 vCPUs (Intel Xeon).", "Together these used 35 vCPU-minutes."]}}